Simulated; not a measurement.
{"formula": "Pd6SnTe", "space_group": "P4/mmm", "property": "band gap", "method": {"name": "HSE06, without phonons or spin–orbit coupling", "program": "dft", "known_error": "In our tests HSE06 closed several narrow gaps, of up to 0.3 eV, and an optical one of 0.75 eV. A zero can also be false where the real crystal has a lower symmetry."}, "notes": ["The calculation keeps the crystal's symmetry, so it could miss a gap that needs orbitals or charges to order, or atoms to pair."], "values": {"band_gap_eV": 0.0, "band_gap_with_spin_orbit_eV": null}, "structure": {"cell": {"a": 4.027, "c": 8.102}, "sites": [["Pd", "1a", 0, 0, 0], ["Pd", "1b", 0, 0, 0.5], ["Pd", "4i", 0, 0.5, 0.2428], ["Sn", "1c", 0.5, 0.5, 0], ["Te", "1d", 0.5, 0.5, 0.5]], "relaxed_in": "r²SCAN", "starting_structure": "a calculated one from the Alexandria database"}, "ground_state": {"method": "r²SCAN", "program": "dft", "energy_above_hull_meV_per_atom": 65, "band_gap_eV": 0.0, "band_gap_with_spin_orbit_eV": 0.0, "magnetic_order": "none"}, "notes_on_the_results": {"notes": ["HSE06 with spin–orbit coupling wasn't run, since so plain a metal would have no gap with it either."]}, "run_times": {"this_property": ["HSE06 single point with band energies (8 atoms, 128 k-points, bands at 6 k-points): 23 s on 16 vCPUs (AMD EPYC).", "HSE06 single point (8 atoms, 128 k-points): 17 s on 16 vCPUs (AMD EPYC).", "Together these used 11 vCPU-minutes."]}}